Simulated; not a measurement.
{"formula": "Rb4Ce3PuTe8", "space_group": "R-3m", "property": "electric field gradients and quadrupole couplings", "method": {"name": "r²SCAN+rVV10", "program": "dft", "known_error": "In our tests on 74 crystals, none a known magnet or with a U, 83 quadrupole couplings lay typically 10% from the measured ones, but small ones can be far off, and in four salts with nearly degenerate d orbitals Fe's Mössbauer splittings were mostly 1.6 to 3 times too large."}, "notes": ["The gradients are for atoms at rest. Vzz is the tensor's principal value of largest size. A coupling is the size of eQVzz/h, for the isotope's tabulated quadrupole moment Q (Stone, IAEA, INDC(NDS)-0833, 2021). A site's number counts its element's sites in the structure's order.", "Spin–orbit coupling is left out, which can move the gradients at and beside Ce, Pu and Te. In our tests it moved some heavy elements' by next to nothing, and Bi's in Bi₂Se₃ by over half.", "The remaining notes are on the crystal's structure and ground state.", "r²SCAN leaves the 4f electron of trivalent Ce at the Fermi level, which can make an insulator a metal. A partly filled 4f shell has several states in r²SCAN, and a calculation can end in one that is up to 0.1 eV per atom above the lowest.", "A partly filled 5f shell has several states in r²SCAN, and a calculation can end in one that is up to 0.1 eV per atom above the lowest, with another gap and another ranking of the magnetic orders.", "Spin–orbit coupling, which is left out, splits the 5f bands of plutonium, and may change the band gap markedly.", "Beside the open 4f shell of trivalent Ce, Eu or Yb, the gap in r²SCAN+rVV10 usually opens at the 4f levels, and was 4 to 8 times too narrow in our tests on five oxides.", "r²SCAN+rVV10 can choose the wrong magnetic order, or give one to a crystal that really has none."], "caution": "The crystal's structure or ground state is in some doubt; see the notes after the results.", "values": {"sites": {"Rb1": {"Vzz_1e21_V_per_m2": -2.7, "asymmetry": 0.04, "Vzz_axis": "along c", "isotope": "87Rb", "quadrupole_coupling_size_MHz": 8.7, "highest_NQR_line_MHz": 4.35}, "Rb2": {"Vzz_1e21_V_per_m2": -2.79, "asymmetry": 0.07, "Vzz_axis": "along c", "isotope": "87Rb", "quadrupole_coupling_size_MHz": 9.0, "highest_NQR_line_MHz": 4.5}, "Ce": {"Vzz_1e21_V_per_m2": null}, "Pu": {"Vzz_1e21_V_per_m2": null}, "Te1": {"Vzz_1e21_V_per_m2": 0.43, "asymmetry": 0.58}, "Te2": {"Vzz_1e21_V_per_m2": 2.97, "asymmetry": 0.28}}}, "structure": {"cell": {"a": 9.317, "c": 25.19}, "sites": [["Rb", "3a", 0, 0, 0], ["Rb", "9e", 0.5, 0, 0], ["Ce", "9d", 0.5, 0, 0.5], ["Pu", "3b", 0, 0, 0.5], ["Te", "6c", 0, 0, 0.2363], ["Te", "18h", 0.1684, 0.8316, 0.0979]], "relaxed_in": "r²SCAN+rVV10", "starting_structure": "a calculated one from the Alexandria database"}, "ground_state": {"method": "r²SCAN+rVV10", "program": "dft", "energy_above_hull_meV_per_atom": 0, "magnetic_order": "ferrimagnetic"}, "notes_on_the_results": {"notes": ["In 10²¹ V/m², Vzz comes out as +1.72 (asymmetry 0.12) at Ce and +7.59 (asymmetry 0.14) at Pu. That isn't given as a value, since the f shell may be partly filled, and this calculation can't be relied on for which of its orbitals are filled.", "The gradients are those of the magnetic state, whose order, uneven filling of the orbitals or slight distortion can give a site a gradient or an asymmetry that the structure's symmetry forbids. Where it makes a site's atoms differ, the largest is given. Vzz runs from +1.62 to +1.72 at Ce and from +1.63 to +2.97 at Te2. An NQR line leaves out the hyperfine field of that order, which would split it.", "The remaining notes are on the crystal's structure and ground state.", "The ground state's moments on plutonium are the spins alone, without the orbital moments that spin–orbit coupling brings. The real moments on plutonium, and their order, may be quite different, or they may vanish."]}, "run_times": {"this_property": ["r²SCAN+rVV10 single point with electric field gradients, 2 runs (16 atoms, 4×4×4 k-mesh, spin-polarised): 5.7 to 14 min each on 16 vCPUs (Intel Xeon).", "r²SCAN+rVV10 single point with electric field gradients, stopped by an error (16 atoms, 4×4×4 k-mesh, spin-polarised): 3.0 min on 16 vCPUs (AMD EPYC).", "Together these used 6.0 vCPU-hours."]}}